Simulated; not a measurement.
{"formula": "C6H4CuN6O4", "space_group": "C2/m", "property": "relaxed structure and formation energy", "method": {"name": "r²SCAN+rVV10", "program": "dft", "known_error": "On molecular and organic crystals with hydrogen in our tests, none with a Hubbard U, it put 14 formation energies 0.1 eV per atom below their measured enthalpies, and made volumes 5% too small, on average. Its competing phases and elements may have used one too. Put on one zero, their energies agreed within 0.13 meV per atom in nine of ten, but about one magnetic run in fifty ended in another state."}, "notes": ["The hull is built from a list of measured and predicted phases of these elements, in the same method. Most of those were relaxed by a learned potential and then loosely by DFT, which in a few left the potential's cell as it was.", "In our tests the cohesive energies of 22 transition metals missed by 0.4 eV per atom on average, and a compound carries its elements' errors in proportion.", "An organic compound can lie far above the hull and still keep, since its bonds change only over high barriers.", "The groups are judged by their atoms' distances, and leave out bonds to metals.", "A label such as C1 counts that element's sites, in the structure's order.", "The formation energy is relative to fcc Cu, graphite, O₂ molecules, N₂ molecules and H₂ molecules.", "Our list of phases has no other structure of this formula, so none was compared.", "r²SCAN binds monovalent Cu in oxides too weakly against divalent Cu and the metal, by about 0.1 eV for each Cu atom in our test against measurement. So it makes Cu₂O unstable against CuO and Cu, though the real one is stable.", "Without a U, the gap in r²SCAN+rVV10 of a compound with moments on an open d shell can be several times too narrow.", "r²SCAN+rVV10 can choose the wrong magnetic order, or give one to a crystal that really has none."], "structure": {"cell": {"a": 18.744, "b": 7.639, "c": 7.187, "beta": 107.51}, "sites": [["Cu", "4e", 0.25, 0.25, 0], ["C", "4i", 0.0476, 0, 0.7783], ["C", "4i", 0.3169, 0, 0.5309], ["C", "8j", 0.0943, 0.1457, 0.822], ["C", "8j", 0.1939, 0.354, 0.5917], ["O", "8j", 0.0632, 0.1424, 0.3385], ["O", "8j", 0.1667, 0.3575, 0.1825], ["N", "4i", 0.031, 0, 0.3035], ["N", "4i", 0.3293, 0, 0.7328], ["N", "8j", 0.1645, 0.0895, 0.8876], ["N", "8j", 0.2113, 0.4104, 0.7742], ["H", "8j", 0.0805, 0.2828, 0.8092], ["H", "8j", 0.1879, 0.2173, 0.5536]], "relaxed_in": "r²SCAN+rVV10", "before_relaxation": {"source": "a measured one from the Crystallography Open Database", "space_group": "C2/m", "cell": {"a": 19.227, "b": 7.603, "c": 7.376, "beta": 109.03}, "sites": [["Cu", "4e", 0.25, 0.25, 0], ["C", "4i", 0.0503, 0, 0.778], ["C", "4i", 0.3088, 0, 0.5096], ["C", "8j", 0.0937, 0.144, 0.8376], ["C", "8j", 0.1982, 0.3554, 0.6036], ["O", "8j", 0.0606, 0.1423, 0.3449], ["O", "8j", 0.1812, 0.3639, 0.2035], ["N", "4i", 0.0267, 0, 0.2948], ["N", "4i", 0.326, 0, 0.7092], ["N", "8j", 0.165, 0.0897, 0.898], ["N", "8j", 0.2151, 0.4106, 0.7884], ["H", "8j", 0.0772, 0.2618, 0.8371], ["H", "8j", 0.1924, 0.2367, 0.5611]]}}, "values": {"formation_energy_eV_per_atom": 0.011, "energy_above_hull_meV_per_atom": 557, "cohesive_energy_eV_per_atom": 4.75, "band_gap_eV": 1.86, "gap_is_direct": true, "least_direct_gap_eV": 1.86, "density_g_per_cm3": 1.95, "volume_Å3_per_atom": 11.68, "magnetic_order": "antiferromagnetic", "kind_of_order_is_decided_in_this_method": true, "net_moment_μB_per_formula_unit": 0.0, "covalent_groups_of_non_metals_per_formula_unit": {"C3H2N3O2": 2}, "dimensions_of_bonding": 2, "is_polar": false, "nearest_neighbours_Å": {"C–H": 1.08, "O–N": 1.23, "C–N": 1.33, "C–C": 1.39, "Cu–N": 1.99}, "neighbours": {"Cu": "4 N at 1.99 Å and 2 O at 2.46 Å [CuN₄O₂ octahedron, uneven bonds, angles 82 to 98°]", "C1 and C2": "2 C at 1.39 to 1.40 Å and 1 N at 1.40 to 1.41 Å", "C3 and C4": "1 H at 1.08 Å, 1 N at 1.33 Å and 1 C at 1.39 to 1.40 Å (N–C–C 108°)", "O1": "1 N at 1.23 Å", "O2": "1 N at 1.24 Å and 1 Cu at 2.46 Å (N–O–Cu 127°)", "N1 and N2": "2 O at 1.23 to 1.24 Å (123 to 124° apart) and 1 C at 1.40 to 1.41 Å", "N3 and N4": "1 C at 1.33 Å, 1 N at 1.37 Å (C–N–N 109°) and 1 Cu at 1.99 Å", "H1 and H2": "1 C at 1.08 Å"}, "shortest_distances_of_other_pairs_Å": {"Cu–Cu": 3.82}, "lowest_mixture_of_other_formulas": [{"formula": "C3H3O3N3", "space_group": "C2/c", "share_of_atoms": 0.762, "formation_energy_eV_per_atom": -0.711, "structure_is_from": "the Materials Project"}, {"formula": "N2", "space_group": "P4_2/mnm", "share_of_atoms": 0.095, "formation_energy_eV_per_atom": -0.047, "structure_is_from": "the Materials Project"}, {"formula": "C", "share_of_atoms": 0.095}, {"formula": "Cu", "share_of_atoms": 0.048}], "energy_above_that_mixture_meV_per_atom": 557}, "measured": ["Measured at 298 K: a = 19.227 Å, b = 7.603 Å, c = 7.376 Å and β = 109.03° (New Journal of Chemistry, 2023; COD 7062747). The relaxed volume is 3.7% smaller. In the measured cell, the relaxed fractional coordinates put every atom within 0.29 Å of its measured place. One C atom's 2 nearest C in the measured crystal lie at a mean of 1.36 Å, and in the relaxed one the same atoms lie at a mean of 1.40 Å. Either the calculation or the measurement may be at fault, since published coordinates are often much less sure than the cell.", "Measured: volume 12.13 Å³/atom (298 K, diffraction)."], "notes_on_the_results": {"notes": ["DFT reaches this structure both by itself and after a learned potential has taken the relaxation's first steps. No distortion of lower symmetry was looked for, except any that an order of spins or orbitals brings, so the crystal may be unstable against one.", "The strongest bonds, judged by their lengths, form layers, and the shortest contact between those is O–H at 2.45 Å. Between atoms other than H it is O–O at 3.00 Å.", "The relaxed crystal is itself among the listed phases, and the Materials Project or the COD lists a sample in its space group.", "The band gap is direct, at the zone-boundary point k = (0.5, 0.5, 0). The valence bands are as high at a point near k = (0.02, 0.51, −0.25), to within 0.01 eV. Here k is in the reciprocal axes of the conventional cell."]}, "run_times": {"relaxation_and_ground_state": ["The learned potential PET-MAD, first guess at the structure, which DFT may not use (42 atoms): 20 s on 4 vCPUs (Intel Xeon).", "r²SCAN+rVV10 single point, 16 runs: from 13 s (42 atoms, 16 k-points, spin-polarised, light settings) to 2.9 min (84 atoms, 10 k-points, spin-polarised, light settings) on 4 vCPUs, summing to 12 min.", "r²SCAN+rVV10 single point (84 atoms, 18 k-points, spin-polarised, light settings): 44 s on 16 vCPUs (AMD EPYC).", "r²SCAN+rVV10 relaxation (42 atoms, 24 k-points, spin-polarised, 11 steps): 7 s on one H100 GPU.", "r²SCAN+rVV10 relaxation (42 atoms, 15 k-points, spin-polarised, 8 steps): 38 s on 4 vCPUs (AMD EPYC 9R45).", "r²SCAN+rVV10 relaxation, 3 runs (42 atoms, spin-polarised): from 23 s (24 k-points, 8 steps) to 40 s (84 k-points, 2 steps) on 16 vCPUs, summing to 95 s.", "r²SCAN+rVV10 single point with band energies, 2 runs (42 atoms, 84 k-points, spin-polarised): 65 s (bands at 74 k-points) and 5.3 min (bands at 110 k-points) on 16 vCPUs.", "Together these used 3.2 vCPU-hours and 7 s of an H100."]}}